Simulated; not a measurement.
{"formula": "RbKMnI4", "space_group": "P2_1/m", "property": "orbital make-up of the electronic states", "method": {"name": "r²SCAN+U+rVV10 (U = 1.7 eV on Mn), with Löwdin's projections of the states", "program": "our DFT code", "known_error": "In our tests on eleven compounds of Cr to Ni, VASP's U, which acts on other orbitals than our DFT code's, gave the d states 1 to 9 points more of the valence edge, in one made the lowest empty state another band's, and moved the d states' centre up by up to 0.4 eV and the anion's p down by up to 0.6 in the five where those were compared, while another choice of orbitals often changes a share by 10 to 60% of itself."}, "notes": ["Our DFT code projects the states on free atoms' orbitals, made orthogonal by Löwdin's method, and our own script averages over energy, so counts and shares are approximate.", "A shell's centre is the mean energy of the middle 80% of its filled states, over all its element's atoms, and its marks are the means around their 10% and 90% points. Its count includes its share of the bonds, so a formally empty shell has one too.", "Energies are from the valence-band top, and states are counted down to −12 eV, or −17 for Rb 4p, K 3p and I 5p. A shell may have gaps between its marks, so its centre is a mean and needn't be a level. Weight in a distant band can pull a mark far out, and the centre too.", "The U lowers the filled states of the shell that it acts on and raises the empty ones, so these figures depend on its size.", "The shares of the highest filled and the lowest empty state are means over any states that are degenerate with them. Those within 0.3 eV can differ, since a flatter band nearby can outweigh that state.", "The rest of the states lies in shells that aren't named, such as most elements' outer s, or in no orbital, as between the atoms. Most metals' empty p shells aren't projected on, so their neighbours' counts and shares take in part of that weight.", "These states are calculated without spin–orbit coupling, which would split I 5p and Rb 4p.", "The remaining notes are on the crystal's structure and ground state.", "In our tests on five chlorides and bromides, the gap in r²SCAN with a U was up to 1.5 eV too narrow.", "With spin–orbit coupling a gap in r²SCAN+U+rVV10 is usually too narrow, so it needn't be nearer the real one than the gap without.", "r²SCAN+U+rVV10 can choose the wrong magnetic order, or give one to a crystal that really has none."], "caution": "The crystal's structure or ground state is in some doubt; see the notes after the results.", "values": {"filled_shells": {"Rb 4p": {"electrons_per_atom": 6.0, "centre_eV": -10.11, "lower_mark_eV": -10.2, "upper_mark_eV": -10.1}, "K 3p": {"electrons_per_atom": 6.0, "centre_eV": -12.9, "lower_mark_eV": -12.9, "upper_mark_eV": -12.9}, "Mn 3d": {"electrons_per_atom": 5.3, "centre_eV": -3.48, "lower_mark_eV": -3.8, "upper_mark_eV": -1.1}, "I 5p": {"electrons_per_atom": 5.6, "centre_eV": -1.27, "lower_mark_eV": -2.6, "upper_mark_eV": -0.5}}, "shares_within_0.3_eV_of_the_valence_band_top_percent": {"I 5p": 89, "Mn 3d": 9, "the rest": 2}, "shares_within_0.3_eV_of_the_conduction_band_bottom_percent": {"Mn 3d": 83, "I 5p": 5, "the rest": 12}, "shares_of_the_highest_filled_state_percent": {"I 5p": 90, "Mn 3d": 9, "the rest": 1}, "shares_of_the_lowest_empty_state_percent": {"Mn 3d": 77, "I 5p": 5, "the rest": 18}}, "structure": {"cell": {"a": 7.909, "b": 8.09, "c": 9.782, "beta": 107.98}, "sites": [["Rb", "2e", 0.2493, 0.25, 0.4373], ["K", "2e", 0.2719, 0.25, 0.9437], ["Mn", "2e", 0.7218, 0.25, 0.8082], ["I", "2e", 0.9169, 0.25, 0.0885], ["I", "2e", 0.9113, 0.25, 0.6207], ["I", "4f", 0.51, 0.0072, 0.2479]], "relaxed_in": "r²SCAN+U+rVV10 (U = 1.7 eV on Mn)", "starting_structure": "a calculated one from the Alexandria database"}, "ground_state": {"method": "r²SCAN+U+rVV10", "program": "our DFT code", "energy_above_hull_meV_per_atom": 7, "magnetic_order": "antiferromagnetic"}, "notes_on_the_results": {"notes": ["The highest energy at which Rb 4p holds most of the states is −10.02 eV, and the next band begins 6.20 eV above that. The highest energy at which K 3p holds most of the states is −12.87 eV, and the next band begins 1.00 eV above that.", "The remaining notes are on the crystal's structure and ground state.", "The ground state's band edges weren't searched for again with spin–orbit coupling, so its gap with that may be too wide."]}, "run_times": {"this_property": ["Our DFT code, r²SCAN+U+rVV10 single point with density of states (28 atoms, 3×3×3 k-mesh, 150-point k-mesh for the density of states, spin-polarised): 9.2 min on 16 vCPUs (Intel Xeon)."]}}